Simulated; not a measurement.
{"formula": "Si", "space_group": "Fd-3m", "property": "point defect", "of": {"defect": "Sn on Si's site"}, "method": {"name": "r²SCAN supercell at one k-point, searched from several starting structures in PBEsol, corrected for its size, and set against HSE06's band edges, with the energies of the states that are stable or nearly so from a larger supercell of 128 atoms", "program": "VASP 6.6.1, with our DFT code for the band edges and the permittivity, and pydefect 0.10.1 for the correction", "known_error": "This sort of defect wasn't checked systematically, but donors' levels deeper than 0.1 eV were 0.4 eV from measured ones on average, and anion vacancies' 0.6 eV; formation energies were 0.5 eV off for Schottky and Frenkel pairs, nearly all in halides, and a like calculation of neutral oxygen vacancies was 0.8 eV off; those tests had no larger supercell."}, "notes": ["Only the nearest neighbours are listed, so longer bonds may be left out."], "values": {"host_band_gap_eV": 1.15, "stable_charges": [0], "transition_levels": [], "formation_energy_with_fermi_level_at_valence_band_top_eV": {"0": 0.66}, "formation_energy_with_fermi_level_in_mid_gap_eV": 0.66, "growth_for_these_energies": {"favours_the_defect": "most", "chemical_potentials_from_elements_at_0_K_eV": {"Sn": 0.0, "Si": 0.0}, "in_equilibrium_with": ["elemental Sn"]}}, "structure": {"origin_choice": 2, "cell": {"a": 5.444}, "sites": [["Si", "8a", 0.125, 0.125, 0.125]], "relaxed_in": "r²SCAN", "starting_structure": "a measured one from the Crystallography Open Database"}, "ground_state": {"method": "r²SCAN", "program": "our DFT code", "energy_above_hull_meV_per_atom": 0, "magnetic_order": "none"}, "notes_on_the_results": {"notes": ["Charges from +2 to −2 were calculated, in a supercell of 54 atoms whose images lie 11.5 Å apart. There, at one mean-value k-point, away from Γ, VASP relaxed 13 defect structures with PBEsol, and then, with r²SCAN, the best at each charge that the defect held. A relaxation stops, often at its first step in the second functional, once it is predicted to gain under 4 meV more in the first or 8 meV in the second, and that gain is counted. One that runs out of steps may have up to 50 meV left. The size correction (after Kumagai and Oba) uses a static permittivity of 11.7.", "Aligned by the mean electrostatic potential, HSE06's valence-band top lies 0.27 eV below r²SCAN's, and its conduction-band bottom 0.09 eV above r²SCAN's, whose gap is 0.79 eV with the supercell's settings. Unless it is said below, a deep level stays put while those edges move, so its depth changes by that edge's shift.", "With r²SCAN, VASP also relaxed the states that are stable or nearly so in a larger supercell, of 128 atoms whose images lie 15.4 Å apart, and corrected them likewise. That changed their energies by −0.06 eV at 0. The results include those changes, while the structures and any other state's energy are the first cell's. Counting from the valence-band top, the first cell alone gave no level in the gap.", "The defect is neutral at every Fermi level, with no level in the gap.", "At a charge of 0, it has 4 Si at 2.52 Å, where Si had 4 Si at 2.36 Å.", "The remaining notes are on the crystal's structure and ground state.", "At its size, the gap in r²SCAN is typically 20 to 40% too narrow, by our tests, and can be under half the real one."]}, "run_times": {"this_property": ["Our DFT code, r²SCAN single point (2 atoms, 6×6×6 k-mesh): 5 s on 4 vCPUs (Intel Xeon).", "Our DFT code, HSE06 single point with band energies (2 atoms, 7×7×7 k-mesh, bands at 3 k-points): 4 s on 16 vCPUs (Intel Xeon).", "Our DFT code, r²SCAN single point with band energies (2 atoms, 432 k-points, bands at 4 k-points): 5 s on 4 vCPUs (Intel Xeon).", "Our DFT code, r²SCAN DFPT Γ-point phonons, permittivity and Born charges with their ground state (2 atoms, 7×7×7 k-mesh, 12×12×12 k-mesh for the density and further k-points of its own for the field's response): 14 s on 4 vCPUs (Intel Xeon).", "pydefect, finite-size charge corrections, 12 runs: 2 to 3 s each on 4 vCPUs (Intel Xeon), summing to 28 s.", "Its runs, timed or not, include those on the perfect crystal, and any on an element, but not those behind its hull of competing phases."]}}